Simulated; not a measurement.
{"formula": "Sr2Pd6BiP", "space_group": "Pmmn", "property": "relaxed structure and formation energy", "method": {"name": "r²SCAN", "program": "our DFT code", "known_error": "On compounds other than oxides and halides in our tests, it missed measured formation enthalpies by 0.06 eV per atom and volumes by 1.6% on average. Its competing phases and elements may have used any of our builds. Put on one zero, their energies agreed within 0.13 meV per atom in nine of ten, but about one magnetic run in fifty ended in another state."}, "notes": ["A learned potential took the relaxation's first steps, and DFT finished it. No distortion of lower symmetry was looked for, except any that an order of spins or orbitals brings, so the crystal may be unstable against one.", "The values with spin–orbit coupling rest on a further run, with no atom moved. All the others leave it out. In our tests on six compounds, our DFT code and VASP differed by 0.01 eV per atom on average in the coupling's effect on the formation energy.", "The hull is built from a list of measured and predicted phases of these elements, in the same method. Most of those were relaxed by a learned potential and then loosely by DFT, which in a few left the potential's cell as it was.", "In our tests the cohesive energies of 22 transition metals missed by 0.4 eV per atom on average, and a compound carries its elements' errors in proportion.", "Without spin–orbit coupling, which lowers free atoms of Tl, Pb, Bi and Po, the cohesive energy is too high.", "The states at the Fermi level are averaged over about 0.1 eV.", "A label such as Pd1 counts that element's sites, in the structure's order.", "Our list of phases has no other structure of this formula, so none was compared."], "values": {"formation_energy_eV_per_atom": -0.678, "energy_above_hull_meV_per_atom": 37, "cohesive_energy_eV_per_atom": 4.06, "band_gap_eV": 0.0, "states_at_fermi_level_per_eV_per_atom": 0.27, "unenhanced_sommerfeld_coefficient_mJ_per_K2_per_mol_of_atoms": 0.63, "density_g_per_cm3": 8.19, "volume_Å3_per_atom": 21.36, "magnetic_order": "none", "formation_energy_with_spin_orbit_eV_per_atom": -0.664, "band_gap_with_spin_orbit_eV": 0.0, "states_at_fermi_level_with_spin_orbit_per_eV_per_atom": 0.28, "dimensions_of_bonding": 3, "is_polar": false, "nearest_neighbours_Å": {"Pd–P": 2.32, "Pd–Bi": 2.68, "Sr–Pd": 3.12}, "neighbours": {"Sr": "11 Pd at 3.12 to 3.53 Å and 2 Bi at 3.59 Å", "Pd1": "1 P at 2.37 Å, 1 Bi at 2.75 Å, 4 Pd (2 at 2.77 and 2 at 2.83 Å) and 3 Sr (1 at 3.16 and 2 at 3.17 Å)", "Pd2": "1 P at 2.34 Å, 6 Pd at 2.77 to 2.92 Å, 1 Bi at 2.80 Å and 4 Sr (2 at 3.44 and 2 at 3.53 Å)", "Pd3": "1 P at 2.32 Å, 1 Bi at 2.68 Å, 2 Pd at 2.71 and 3.02 Å and 4 Sr (2 at 3.12 and 2 at 3.48 Å)", "Bi": "6 Pd (2 at 2.68, 2 at 2.75 and 2 at 2.80 Å) and 4 Sr at 3.59 Å", "P": "6 Pd (2 at 2.32, 2 at 2.34 and 2 at 2.37 Å)"}, "lowest_mixture_of_other_formulas": [{"formula": "SrPd3P", "space_group": "I4_1md", "share_of_atoms": 0.438, "formation_energy_eV_per_atom": -0.86, "structure_is_from": "OQMD"}, {"formula": "SrPd2Bi", "space_group": "Pna2_1", "share_of_atoms": 0.25, "formation_energy_eV_per_atom": -0.682, "structure_is_by_analogy": true}, {"formula": "Sr2Pd9Bi3", "space_group": "Cmcm", "share_of_atoms": 0.175, "formation_energy_eV_per_atom": -0.481, "structure_is_from": "Alexandria"}, {"formula": "Sr2Pd8P", "space_group": "Amm2", "share_of_atoms": 0.138, "formation_energy_eV_per_atom": -0.615, "structure_is_by_analogy": true}], "energy_above_that_mixture_meV_per_atom": 37}, "structure": {"origin_choice": 2, "cell": {"a": 5.73, "b": 8.931, "c": 8.349}, "sites": [["Sr", "4e", 0.25, 0.5093, 0.229], ["Pd", "4e", 0.25, 0.5061, 0.608], ["Pd", "4f", 0.0046, 0.25, 0.5003], ["Pd", "4f", 0.5138, 0.25, 0.0555], ["Bi", "2a", 0.25, 0.25, 0.7905], ["P", "2b", 0.25, 0.75, 0.7187]], "relaxed_in": "r²SCAN", "before_relaxation": {"source": "a calculated one from the Alexandria database", "space_group": "Pmmn", "origin_choice": 2, "cell": {"a": 5.81, "b": 8.988, "c": 8.386}, "sites": [["Sr", "4e", 0.25, 0.5104, 0.2296], ["Pd", "4e", 0.25, 0.5061, 0.6089], ["Pd", "4f", 0.0047, 0.25, 0.5011], ["Pd", "4f", 0.514, 0.25, 0.056], ["Bi", "2a", 0.25, 0.25, 0.7917], ["P", "2b", 0.25, 0.75, 0.7187]]}}, "notes_on_the_results": {"notes": ["The formation energy is relative to fcc Sr (ferromagnetic in r²SCAN, unlike the real metal; the moments lower that metal by about 8 meV per Sr atom), fcc Pd (ferromagnetic in r²SCAN, unlike the real metal; the moments lower that metal by about 10 meV per Pd atom), rhombohedral Bi and black P (measured enthalpies usually start from red P or else from white P, which lies higher).", "No lower state came from starting with parallel spins.", "Its electrons could fill whole bands, but these overlap the next by at least 0.76 eV."]}, "run_times": {"relaxation_and_ground_state": ["The learned potential PET-MAD, first guess at the structure, which DFT may not use (20 atoms): 14 s on 4 vCPUs (AMD EPYC).", "Our DFT code, r²SCAN single point, 2 runs (20 atoms): 36 s (72 k-points, light settings) and 47 s (24 k-points, spin-polarised) on 4 vCPUs (Intel Xeon).", "Our DFT code, r²SCAN single point, 3 runs (20 atoms): from 22 s (72 k-points, spin-polarised, light settings) to 24 s (210 k-points) on 16 vCPUs (Intel Xeon), summing to 70 s.", "Our DFT code, r²SCAN relaxation (20 atoms, 90 k-points, 5 steps): 26 s on 16 vCPUs (Intel Xeon).", "Our DFT code, r²SCAN single point with band energies (20 atoms, 120 k-points, bands at 120 k-points): 67 s on 16 vCPUs (Intel Xeon).", "Our DFT code, r²SCAN single point with density of states (20 atoms, 54 k-points, 432-point k-mesh for the density of states): 34 s on 16 vCPUs (Intel Xeon).", "Our DFT code, r²SCAN+SOC single point with density of states (20 atoms, 54 k-points, 432-point k-mesh for the density of states): 66 s on 16 vCPUs (AMD EPYC).", "Together these used 77 vCPU-minutes."]}}